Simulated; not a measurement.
{"formula": "La2O3", "space_group": "Ia-3", "property": "point defect", "of": {"defect": "interstitial La"}, "method": {"name": "HSE06 supercell at one k-point, with the atoms relaxed from where r²SCAN left them after a search in PBEsol, and corrected for its size, with r²SCAN's changes of energy in a larger supercell of 160 atoms", "program": "VASP 6.6.1, with our DFT code for the band gap and the permittivities, and pydefect 0.10.1 for the correction", "known_error": "This sort of defect wasn't checked systematically, but donors' levels deeper than 0.1 eV were 0.3 eV from measured ones on average, and anion vacancies' 0.5 eV; those tests had no larger supercell and no relaxation in the hybrid."}, "notes": ["Each charge's spin was chosen in PBEsol, at a k-point that splits degenerate levels, so a higher one may be the true one. Only its likeliest places were calculated, so a lower one may have been missed. Only the nearest neighbours are listed, so longer bonds may be left out.", "The remaining notes are on the crystal's structure and ground state.", "The gap in r²SCAN is typically 20 to 30% too narrow, by our tests."], "caution": "Some of these results are doubtful; see the notes after them.", "structure": {"cell": {"a": 11.379}, "sites": [["La", "8a", 0, 0, 0], ["La", "24d", 0.2789, 0, 0.25], ["O", "48e", 0.102, 0.1393, 0.6285]], "relaxed_in": "r²SCAN", "starting_structure": "a calculated one from the Materials Project"}, "values": {"host_band_gap_eV": 4.94, "stable_charges": null, "transition_levels": [{"charges": "+3/+2", "above_valence_band_eV": null, "below_conduction_band_eV": null}, {"charges": "+2/0", "above_valence_band_eV": null, "below_conduction_band_eV": null}, {"charges": "0/-2", "above_valence_band_eV": null, "below_conduction_band_eV": null}]}, "ground_state": {"method": "r²SCAN", "program": "our DFT code", "energy_above_hull_meV_per_atom": 0, "magnetic_order": "none"}, "notes_on_the_results": {"notes": ["Charges from +3 to −3 were calculated, in a supercell of 80 atoms whose images lie 11.4 Å apart. There, at one mean-value k-point, away from Γ, VASP relaxed 25 defect structures with PBEsol, and then, with r²SCAN, the best at each charge that the defect held. A relaxation stops, often at its first step in the second functional, once it is predicted to gain under 4 meV more in the first or 8 meV in the second, and that gain is counted. One that runs out of steps may have up to 50 meV left. The size correction (after Kumagai and Oba) uses a static permittivity of 17.3.", "VASP then relaxed the perfect cell and eight of the defect's structures in HSE06, on the same lattice. The perfect cell's atoms moved by up to 0.01 Å, which gained 0.00 eV, and the defect's structures were given the same moves beforehand. The valence-band top is the perfect cell's highest level, moved by r²SCAN's step from its k-point to the true top. The gap of 4.94 eV is HSE06's by our DFT code on r²SCAN's structure, plus the 0.02 eV by which relaxing widened it at the cell's k-point.", "The study in r²SCAN has these doubts. At a charge of +2 the electron settles on La, whose empty 4f levels r²SCAN puts too low, so that charge's energy and levels aren't settled. At a charge of 0 the electron settles on La, whose empty 4f levels r²SCAN puts too low, so that charge's energy and levels aren't settled. At a charge of −2 the electron settles on La, whose empty 4f levels r²SCAN puts too low, so that charge's energy and levels aren't settled. The closed shell at a charge of −1 came out unstable beside a stable open one, from whose structure it wasn't started. So a lower form or spin of it may have been missed, and its energy and levels aren't settled. Whether a charge more negative than +2 is stable isn't known, since that turns on an energy that this method can't give. The hybrid started only from its structures, so a level beside a charge of +2, 0, −1 and −2 isn't settled here either.", "With r²SCAN, VASP also relaxed the states that are stable or nearly so in a larger supercell, of 160 atoms whose images lie 16.1 Å apart, and corrected them likewise. That changed their energies by −0.08 eV at +3, −0.08 eV at +2, −0.05 eV at +1, −0.03 eV at 0, −0.02 eV at −1, −0.02 eV at −2 and 0.00 eV at −3. HSE06 wasn't run in that cell, and its energies at those charges are given the same changes.", "As the Fermi level rises through the gap, the defect's charge seems to go from +3 to +2, then 0, then −2. (+3/+2) isn't settled, and came out 3.67 eV above the valence-band top and 1.27 eV below the conduction-band bottom. (+2/0) isn't settled, and came out 4.48 eV above the valence-band top and 0.47 eV below the conduction-band bottom. It takes more than one electron at once (negative U), and there the charge +1 lies 0.26 eV higher. (0/−2) isn't settled, and came out 4.67 eV above the valence-band top and 0.27 eV below the conduction-band bottom. It takes more than one electron at once (negative U), and there the charge −1 lies 0.49 eV higher.", "Counting from the valence-band top, the study from r²SCAN's energies, in HSE06's gap of 4.92 eV on r²SCAN's structure, has (+3/+2) at 3.62 eV; (+2/0) unsettled at 4.43 eV; (0/−2) at 4.55 eV. That study's energy at a charge of +2 isn't plain r²SCAN's, whose self-interaction tends to spread a carrier. The trapped electron's energy is taken from its orbital, as calculated in the same structure without that carrier. Not all of that study's levels are settled.", "At a charge of +3, it has 6 O at 2.32 to 2.59 Å, and one La atom has moved 0.8 Å away from it. At a charge of +2, with one unpaired electron and 44% of the atoms' spin on one La, it has 6 O at 2.34 to 2.61 Å, and one La atom has moved 0.8 Å away from it. At a charge of 0, with three unpaired electrons and 46% of the atoms' spin on one La, it has 6 O at 2.56 Å and 6 La at 3.06 Å. At a charge of −2, with three unpaired electrons and 35% of the atoms' spin on one La, it has 6 O at 2.52 to 2.61 Å and 5 La at 3.04 Å.", "The defect's own relaxation in HSE06 gained 0.02 eV at +3, 0.02 eV at +2, 0.02 eV at +1, 0.02 eV at 0, 0.04 eV at −1, 0.04 eV at −2 and 0.14 eV at −3. With self-interaction taken out, the study in r²SCAN traps an electron 1.30 eV from the conduction-band bottom, at a charge of +2. Methods can differ by half an eV or more on such a carrier, even on one structure.", "The following capture's numbers are only for information, and aren't settled, since its level isn't. At a charge of +2 the defect can capture a hole from the valence-band top, which frees 3.67 eV. The atoms then move, by 2.6 amu^½ Å in mass-weighted distance, and give 0.72 eV to phonons, so the emission peaks at 2.96 eV. Of that relaxation, 0.21 eV is the correction for the cell's size, mostly for the ions' polarisation beyond it. The motion and its forces are only those within the cell. By the forces that set off that motion, the phonons' mean energy is 49 meV, and so the Huang–Rhys factor is 15. That makes the band 0.44 eV wide at half its height in the cold, and 0.51 eV at 300 K. The two states' parabolas cross 3.0 eV up, which is the classical barrier to capture without light. Any error in HSE06's gap passes into these energies.", "Where La has a partly filled d or f shell, its levels are less sure, since its starting structures and spins are r²SCAN's, and a hybrid too can misplace such a shell. Much of the conduction-band bottom lies on La, whose 4f levels r²SCAN misplaces, so the defect's levels are less sure than usual. That near the conduction-band bottom, and at so high a charge, (0/−2) may not lie in the gap at all, given the error of the correction for the cell's size.", "HSE06 often makes so wide a gap too narrow, by a few tenths of an eV or, in the widest, by over 2 eV, so levels may lie further from one edge or both than is given, and one just inside the true gap may be missed.", "Another form of this crystal is 3 meV per atom lower, so this one may be unstable to a distortion that this supercell can't hold."]}, "run_times": {"this_property": ["Our DFT code, r²SCAN single point (40 atoms, 3×3×3 k-mesh): 14 s on 4 vCPUs (AMD EPYC).", "Our DFT code, HSE06 single point with band energies (40 atoms, 2×2×2 k-mesh, bands at 2 k-points): 3.7 min on 16 vCPUs (AMD EPYC).", "Our DFT code, r²SCAN single point with band energies (40 atoms, 3×3×3 k-mesh, bands at 4 k-points): 11 s on 16 vCPUs (AMD EPYC).", "Our DFT code, r²SCAN DFPT Γ-point phonons, permittivity and Born charges with their ground state (40 atoms, 3×3×3 k-mesh, further k-points of its own for the field's response): 2.3 min on 16 vCPUs (AMD EPYC).", "pydefect, finite-size charge corrections, 49 runs: 2 to 5 s each on 4 vCPUs, summing to 2.0 min.", "Its runs, timed or not, include those on the perfect crystal, and the semilocal search for the defect's structures."]}}